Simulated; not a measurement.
{"formula": "NaLiMgF4", "space_group": "Imma", "property": "refractive index and optical absorption", "method": {"name": "r²SCAN by independent particles, moved to HSE06's gap, without excitons, local fields, phonons or spin–orbit coupling", "program": "dft", "known_error": "In our tests on 54 crystals with direct gaps over 1.2 eV, it missed the refractive index measured below the gap by 3% on average, while Abbe numbers were about a quarter too high, and absorption near the edge was often only half the measured."}, "notes": ["The onsets rest on HSE06's gap, which is too narrow in such halides, and leave out excitons, which lower a real edge and so take back part of that error. In our tests on five, that gap lay from 1.5 eV under the measured edge of absorption to 0.3 above it.", "The remaining notes are on the crystal's structure and ground state.", "The gap of a halide in r²SCAN is typically 25 to 35% too narrow, by our tests."], "values": {"refractive_index_at_long_wavelengths": 1.33, "electronic_permittivity": 1.77, "refractive_index_at_589_nm": 1.34, "refractive_index_at_589_nm_by_polarisation": {"along a": 1.33, "along b": 1.34, "along c": 1.34}, "birefringence_at_long_wavelengths": 0.003, "birefringence_at_589_nm": 0.003, "abbe_number": 110, "onset_of_direct_absorption_at_1_per_μm_eV": 8.93, "onset_above_band_gap_eV": 0.12, "onset_of_direct_absorption_at_10_per_μm_eV": 9.43, "direct_absorption_at_589_nm_per_μm": 0, "efficiency_of_an_ideal_solar_cell_0.5_μm_thick_by_direct_absorption_percent": 0.0}, "structure": {"cell": {"a": 6.07, "b": 6.112, "c": 8.842}, "sites": [["Na", "4e", 0, 0.25, 0.636], ["Li", "4c", 0.25, 0.25, 0.25], ["Mg", "4a", 0, 0, 0], ["F", "8h", 0, 0.0308, 0.221], ["F", "8i", 0.2143, 0.25, 0.0057]], "relaxed_in": "r²SCAN", "starting_structure": "a calculated one from the Alexandria database"}, "ground_state": {"method": "r²SCAN", "program": "dft", "energy_above_hull_meV_per_atom": 62, "magnetic_order": "none"}, "notes_on_the_results": {"notes": ["Every transition is moved up by 1.41 eV, which makes the least direct gap 8.89 eV, as in HSE06. The band gap in HSE06 is 8.81 eV, and without phonons nothing is absorbed between the two.", "The transition across r²SCAN's least direct gap, at Γ, is allowed: its Kane energy 2|p|²/m is 1.57 eV, as a mean over polarisations (0.00 along a, 4.7 along b and 0.00 along c). That is summed over the 2 transitions within about 0.03 eV of the lowest.", "Some polarisation reaches 1 per μm at 8.89 eV, and at 9.09 eV all of them do, a spread of 0.20 eV. By axis, it is first reached at 9.06 eV along a, 8.89 eV along b and 9.09 eV along c.", "Up to 16 eV, the mean ε₂, smoothed by 0.1 eV, has a peak of 0.90 at 13.2 eV."]}, "run_times": {"this_property": ["HSE06 single point with band energies (14 atoms, 3×3×3 k-mesh, bands at 5 k-points): 9 s on 16 vCPUs (Intel Xeon).", "r²SCAN single point with independent-particle optics (14 atoms, 5×5×5 k-mesh, 93 bands, k·p interpolation between the k-points): 33 s on 4 vCPUs (Intel Xeon).", "r²SCAN single point with independent-particle optics (14 atoms, 5×5×5 k-mesh, 1 k-point for the optics, 29 empty bands): 12 s on 4 vCPUs (Intel Xeon).", "Together these used 5.4 vCPU-minutes."]}}